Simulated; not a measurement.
{"formula": "UO2Cl2", "space_group": "Pnma", "property": "point defect", "of": {"defect": "interstitial H"}, "method": {"name": "HSE06 supercell at one k-point, with the atoms held where r²SCAN left them after a search in PBEsol, and corrected for its size", "program": "VASP 6.6.1, with our DFT code for the band gap and the permittivities, and pydefect 0.10.1 for the correction"}, "notes": ["Charges from +1 to −1 were calculated, in a supercell of 60 atoms whose images lie 10.3 Å apart. There, at one mean-value k-point, away from Γ, VASP relaxed twelve defect structures with PBEsol, and then, with r²SCAN, the best at each charge that the defect held. A relaxation stops, often at its first step in the second functional, once it is predicted to gain under 4 meV more in the first or 8 meV in the second, and that gain is counted. One that runs out of steps may have up to 50 meV left. The size correction (after Kumagai and Oba) uses a static permittivity of 5.3 to 14.3 by axis.", "Only its likeliest places were calculated, so a lower one may have been missed. Only the nearest neighbours are listed, so longer bonds may be left out.", "The remaining notes are on the crystal's structure and ground state.", "Where empty 5f levels set the gap, that in r²SCAN can be far narrower than a hybrid functional's, and we haven't tested it against measurement.", "With spin–orbit coupling a gap in r²SCAN is usually too narrow, so it needn't be nearer the real one than the gap without."], "caution": "Some of these results are doubtful; see the notes after them.", "structure": {"cell": {"a": 5.792, "b": 8.471, "c": 8.79}, "sites": [["U", "4c", 0.0665, 0.25, 0.0699], ["O", "4c", 0.2999, 0.25, 0.9449], ["O", "4c", 0.3334, 0.25, 0.2908], ["Cl", "8d", 0.1824, 0.558, 0.1256]], "relaxed_in": "r²SCAN", "starting_structure": "a measured one from the Crystallography Open Database"}, "values": {"host_band_gap_eV": 3.43, "stable_charges": [1, 0], "transition_levels": [{"charges": "+1/0", "above_valence_band_eV": 1.44, "below_conduction_band_eV": 1.99}]}, "ground_state": {"method": "r²SCAN", "program": "our DFT code", "energy_above_hull_meV_per_atom": 0, "magnetic_order": "none"}, "notes_on_the_results": {"notes": ["VASP then ran HSE06 on two of the defect's structures and on the perfect cell, with the atoms held. Those are the states that were stable in r²SCAN or might become so, and the hybrid hasn't tested any other charge. The valence-band top is the perfect cell's highest level, moved by r²SCAN's step from its k-point to the true top, and the gap of 3.4 eV is HSE06's by our DFT code. These values leave out spin–orbit coupling, which narrows the ground state's gap by 0.34 eV.", "As the Fermi level rises through the gap, the defect's charge goes from +1 to 0. (+1/0) lies 1.44 eV above the valence-band top and 1.99 eV below the conduction-band bottom. No negative state was found to be stable in the gap.", "Counting from the valence-band top, the study from r²SCAN's energies, in the same gap, has (+1/0) at 1.63 eV.", "At a charge of +1, it has 1 O at 1.00 Å. At a charge of 0, with one unpaired electron and 91% of the atoms' spin on one U, it has 1 O at 0.97 Å.", "At a charge of 0, HSE06 leaves a force of 0.7 eV/Å, net of any in the perfect cell, on an atom, so that state might gain up to some tenths of an eV by relaxing.", "Much of the conduction-band bottom lies on U, whose 5f levels r²SCAN misplaces, so the defect's levels are less sure than usual. In r²SCAN the lowest state at a charge of −1 came from the proton's own structure. From +1 to that state the H stays bonded to O, and the highest filled orbital then has its largest share, 42%, on one U.", "HSE06 often makes so wide a gap too narrow, by a few tenths of an eV or, in the widest, by over 2 eV, so levels may lie further from one edge or both than is given, and one just inside the true gap may be missed."], "on_the_method": {"known_error": "This sort of defect wasn't checked systematically, but donors' levels deeper than 0.1 eV were 0.3 eV from measured ones on average, and anion vacancies' 0.5 eV."}}, "run_times": {"this_property": ["Our DFT code, r²SCAN single point (20 atoms, 24 k-points): 41 s on 4 vCPUs (AMD EPYC).", "Our DFT code, HSE06 single point with band energies (20 atoms, 36 k-points, bands at 3 k-points): 5.5 min on 16 vCPUs (Intel Xeon).", "Our DFT code, r²SCAN single point with band energies (20 atoms, 54 k-points, bands at 4 k-points): 10 s on 4 vCPUs (AMD EPYC).", "Our DFT code, r²SCAN DFPT Γ-point phonons, permittivity and Born charges with their ground state (20 atoms, 54 k-points, 96-point k-mesh for the field's response in a reduced basis): 18 min on 16 vCPUs (Intel Xeon).", "pydefect, finite-size charge corrections, 14 runs: 2 s each on 4 vCPUs, summing to 28 s.", "Its runs, timed or not, include those on the perfect crystal, and the semilocal search for the defect's structures."]}}